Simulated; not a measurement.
{"formula": "RbNaPtF6", "space_group": "P312", "property": "refractive index and optical absorption", "method": {"name": "r²SCAN by independent particles, moved to HSE06's gap, without excitons, local fields, phonons or spin–orbit coupling", "program": "dft", "known_error": "In our tests on 54 crystals with direct gaps over 1.2 eV, it missed the refractive index measured below the gap by 3% on average, while Abbe numbers were about a quarter too high, and absorption near the edge was often only half the measured."}, "notes": ["If p, d or f levels of Pt form a band edge, spin–orbit coupling mixes them, which can brighten a weak or forbidden transition, though not one that parity forbids.", "If this gap lies between the filled and the empty d levels of Pt, excitations within that shell can absorb light far below it.", "The onsets share the error of HSE06's gap. We have no test on such crystals, and in our tests on nine compounds of Pd, Pt or Ir without moments, none an oxide, fluoride or chloride, HSE06 missed the measured gap by 0.3 eV on average, either way.", "The remaining notes are on the crystal's structure and ground state.", "In our tests on compounds of Rh, Ir, Pd, Pt or Au with oxygen or a halogen, the gap in r²SCAN was typically 30 to 50% narrower than HSE06's, which may itself be too wide.", "With spin–orbit coupling a gap in r²SCAN is usually too narrow, so it needn't be nearer the real one than the gap without."], "caution": "Some of these results are doubtful; see the notes after them.", "values": {"refractive_index_at_long_wavelengths": 1.47, "electronic_permittivity": 2.16, "refractive_index_at_589_nm": 1.48, "refractive_index_at_589_nm_by_polarisation": {"across c": 1.49, "along c": 1.48}, "birefringence_at_long_wavelengths": 0.009, "birefringence_at_589_nm": 0.01, "abbe_number": 52, "onset_of_direct_absorption_at_1_per_μm_eV": 5.17, "onset_above_band_gap_eV": 0.06, "onset_of_direct_absorption_at_10_per_μm_eV": 7.7, "direct_absorption_at_589_nm_per_μm": 0, "efficiency_of_an_ideal_solar_cell_0.5_μm_thick_by_direct_absorption_percent": 0.0}, "structure": {"cell": {"a": 5.686, "c": 5.915}, "sites": [["Rb", "1a", 0, 0, 0], ["Na", "1d", "1/3", "2/3", 0.5], ["Pt", "1f", "2/3", "1/3", 0.5], ["F", "6l", 0.3888, 0.0464, 0.686]], "relaxed_in": "r²SCAN", "starting_structure": "a calculated one from the Alexandria database"}, "ground_state": {"method": "r²SCAN", "program": "dft", "energy_above_hull_meV_per_atom": 26, "magnetic_order": "none"}, "notes_on_the_results": {"notes": ["Every transition is moved up by 1.70 eV, which makes the least direct gap 5.11 eV, as in HSE06. That is also its band gap.", "The transition across r²SCAN's least direct gap, at L, is forbidden or nearly so: its Kane energy 2|p|²/m is under 0.01 eV. The first transition at that point whose mean Kane energy is 1 eV or more lies 2.84 eV higher.", "The polarisations' onsets lie close together: their spread, from where one reaches 1 per μm to where all do, is 0.01 eV.", "Up to 12 eV, the mean ε₂, smoothed by 0.1 eV, has peaks of 4.5 at 7.9 eV and 13 at 9.0 eV.", "Spin–orbit coupling, which is left out, narrows the least direct gap by 0.30 eV, and may move the onsets by as much."]}, "run_times": {"this_property": ["HSE06 single point with band energies (9 atoms, 4×4×4 k-mesh, bands at 1 k-point): 15 s on 16 vCPUs (AMD EPYC).", "r²SCAN single point with independent-particle optics (9 atoms, 5×5×5 k-mesh, 78 bands, k·p interpolation between the k-points): 24 s on 4 vCPUs (AMD EPYC).", "r²SCAN single point with independent-particle optics (9 atoms, 5×5×5 k-mesh, 1 k-point for the optics, 22 empty bands): 11 s on 4 vCPUs (AMD EPYC).", "Together these used 6.3 vCPU-minutes."]}}